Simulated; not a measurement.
{"layers_of": "C2H4", "formula": "C2H4", "series": "Only the coverage changes.", "face": "RhAl(110)", "about": "Part of a network of reactions for the thermal atomic layer deposition of RhAl on itself. The slab was cut from the crystal at rev-vdW-DF2's lattice (a = 2.990 Å), and is 6.4 Å thick, with its lowest 50% of atoms held and Al and Rh outermost. In rev-vdW-DF2 it had the lowest surface energy of 8 endings of 5 low-index faces that aren't polar, each in its smallest cell, at chemical potentials midway between those of the film's equilibria with its two neighbouring solids. In rev-vdW-DF2's tests of this slab with Cl, CO and an adatom, a finer k-mesh than the energies' moved an energy of adsorption by up to 0.04 eV (2.3%), a wider cell (where the site was the same) by 0.009 eV (0.5%), and more held layers by 0.06 eV (3.7%), where the percentages are of those energies' mean size.", "method": "Plane-wave PAW DFT in our DFT code. rev-vdW-DF2 made the structures and vibrations, from starts that learned potentials proposed, and r²SCAN+rVV10, optB88-vdW and RPBE are single points on those structures. optB88-vdW is close kin to rev-vdW-DF2, so their agreement shows little. RPBE has no dispersion, so it binds large fragments too weakly, to the slab and to each other. A star marks what is adsorbed. Energies are electronic, with no zero-point energy unless they say so. PET-MAD ran with D3 dispersion. The slab is Al32Rh32, with its lowest 32 atoms held, in a cell of 1.01 nm² by 22.5 Å, with a dipole correction. Its k-mesh is 2×2 shifted for structures and 3×3 for energies, which are extrapolated from a Gaussian smearing of 0.2 eV. Each energy had a search for lower electronic states. rev-vdW-DF2's also tested for a magnet, and the other methods have spin only where it found one. Each layer is the lowest that was found with every copy whole and touching the slab, and with no atom of the slab over about 1.8 Å from its site. It has to repeat with the cell, so an order that doesn't fit is missed. Copies may not come within bonding distance, of about 1.25 single bonds, except by metal, Si or B atoms, or as bare P. Nothing here tests a layer against breaking up, or against a compound of the film.", "known_errors": ["Against 9 binding energies of H, O and small molecules on Ru, Rh and Ir, derived from measurements, the mean absolute error was 0.33 eV (29% of the mean size) in rev-vdW-DF2, 0.49 (43%) in r²SCAN+rVV10, 0.33 (29%) in optB88-vdW and 0.29 (25%) in RPBE. In rev-vdW-DF2, all of them were too strong. RPBE's error is mostly that of NH₃ and two alkanes, which it binds too weakly or not at all. In rev-vdW-DF2, 7 differences between them of over 0.2 eV (0.61 on average) were 25% off, and 100% had the right sign. So rev-vdW-DF2 missed our pass mark (0.2 eV and 25%, with differences under 50% off and 85% right in sign). Trends between faces are barely tested. No measured case had a halogen, a precursor or a large ligand, or was on Mo or a compound.", "Against the 7 densest layers seen in vacuum on Ru and Rh, the mean absolute error was 0.10 of a layer (17% of the mean size) in rev-vdW-DF2, 0.14 (23%) in r²SCAN+rVV10, 0.10 (17%) in optB88-vdW and 0.08 (14%) in RPBE. Ours end where one more molecule binds by under 30 kT, partly at assumed temperatures, and Cl's and Br's were 56% and 31% too dense in rev-vdW-DF2, though slow sticking may limit the measured ones. Against 2 measured falls of binding with coverage on Ru, the mean absolute error was 0.18 eV (41% of the mean size) in rev-vdW-DF2, 0.15 (34%) in r²SCAN+rVV10, 0.18 (40%) in optB88-vdW and 0.07 (16%) in RPBE. So rev-vdW-DF2 met our pass mark (20% in the layers, and 0.2 eV and 50% in the falls). No measured case was of a large ligand, or on Mo or a compound.", "For 42 random fragments and faces, a search twice as long from another seed differed by 0.010 eV a copy on average over 216 counts (4% of their mean change with coverage), and 0.24 at worst, where no atom of the slab had moved by over 0.8 Å. Where one had, it was 0.037 eV a copy on average over 69 counts (11% of their mean change with coverage), and 0.23 at worst.", "In 54 random cases with no spin in the narrower cells, VASP's r²SCAN+rVV10 gave the changes in a copy's mean energy with coverage within 0.011 eV of this program's on average (2.4% of their mean size), and 0.05 eV at worst."], "search": "At each count the learned potential PET-MAD began 64 to 96 relaxations, of ordered and random arrangements and of changes to the lowest. Another learned potential also ranked the lowest, with short anneals. DFT relaxed up to 4 of each count, and a lower one may exist.", "reaction": "C2H4(g) → C2H4*", "how_to_read": "A further copy's energy is the mean for those added since the row before. Structures have z from the clean slab's highest atom, and leave out H. Distances between copies leave out H.", "clean_face_in_rev-vdW-DF2": {"sides_Å": [[10.36, 0.0], [-3.45, 9.76]], "repeats_of_its_smallest_cell": 8, "work_function_eV": 5.05, "highest_atoms_Å": "Al 6.90 6.10 -2.19; Al 1.73 6.10 -2.19; Al 5.18 3.66 -2.19; Al 8.63 1.22 -2.19; Al 0.00 3.66 -2.19; Al 3.45 1.22 -2.19; Al 3.45 8.54 -2.19; Al -1.73 8.54 -2.19; Rh 4.32 6.10 -2.25; Rh -0.86 6.10 -2.25; Rh 2.59 3.66 -2.25; Rh 6.04 1.22 -2.25; Rh 7.77 3.66 -2.25; Rh 0.86 1.22 -2.25; Rh 0.86 8.54 -2.25; Rh 6.04 8.54 -2.25; Al 5.18 7.32 0.00; Al 0.00 7.32 0.00; Al 3.45 4.88 0.00; Al 6.91 2.44 0.00; Al -1.72 4.88 0.00; Al 1.73 2.44 0.00; Al 5.18 0.00 0.00; Al 0.00 0.00 0.00; Rh 6.04 4.88 -0.18; Rh 0.87 4.88 -0.19; Rh 4.32 2.44 -0.19; Rh 7.77 0.00 -0.19; Rh -0.86 2.44 -0.18; Rh 2.59 0.00 -0.19; Rh 2.59 7.32 -0.19; Rh -2.59 7.32 -0.19"}, "layers": [{"copies": 1, "per_nm²": 1.0, "each_further_copy_eV": {"rev-vdW-DF2": -1.1, "r²SCAN+rVV10": -1.27, "optB88-vdW": -1.03, "RPBE": -0.45, "range": "0.82 eV, 85% of their mean size (0.24 eV without RPBE)", "signs": "agree"}, "in_rev-vdW-DF2": {"copies_by_their_bonds": {"C to 1 Rh (×2)": 1}, "bonds_to_the_slab_Å": {"C–Rh": "2.23"}, "mean_bader_charge_e": -0.16, "work_function_eV": 4.61, "largest_move_of_a_slab_atom_Å": 0.2, "structure_Å": "C 6.68 4.58 2.13; C 5.41 5.19 2.13"}}, {"copies": 2, "per_nm²": 2.0, "each_further_copy_eV": {"rev-vdW-DF2": -1.12, "r²SCAN+rVV10": -1.3, "optB88-vdW": -1.06, "RPBE": -0.46, "range": "0.84 eV, 85% of their mean size (0.24 eV without RPBE)", "signs": "agree"}, "mean_of_all_copies_eV": {"rev-vdW-DF2": -1.11, "r²SCAN+rVV10": -1.29, "optB88-vdW": -1.05, "RPBE": -0.46}, "in_rev-vdW-DF2": {"copies_by_their_bonds": {"C to 1 Rh (×2)": 2}, "bonds_to_the_slab_Å": {"C–Rh": "2.23"}, "to_the_nearest_other_copy_Å": "5.07", "mean_bader_charge_e": -0.17, "work_function_eV": 4.27, "largest_move_of_a_slab_atom_Å": 0.22, "structure_Å": "C 2.80 6.65 2.15; C 2.38 8.00 2.15; C -1.56 2.35 2.16; C -0.16 2.53 2.16"}}, {"copies": 3, "per_nm²": 3.0, "each_further_copy_eV": {"rev-vdW-DF2": -0.89, "r²SCAN+rVV10": -1.03, "optB88-vdW": -0.86, "RPBE": -0.17, "range": "0.86 eV, 117% of their mean size (0.17 eV without RPBE)", "signs": "agree"}, "mean_of_all_copies_eV": {"rev-vdW-DF2": -1.04, "r²SCAN+rVV10": -1.2, "optB88-vdW": -0.98, "RPBE": -0.36}, "in_rev-vdW-DF2": {"copies_by_their_bonds": {"C to 1 Rh (×2)": 3}, "bonds_to_the_slab_Å": {"C–Rh": "2.23"}, "to_the_nearest_other_copy_Å": "3.77 to 4.30", "mean_bader_charge_e": -0.18, "work_function_eV": 3.95, "largest_move_of_a_slab_atom_Å": 0.25, "structure_Å": "C 2.77 6.64 2.16; C 2.41 8.01 2.16; C 4.53 1.77 2.18; C 4.10 3.12 2.18; C 10.19 2.56 2.16; C 8.80 2.33 2.16"}}, {"copies": 4, "per_nm²": 4.0, "each_further_copy_eV": {"rev-vdW-DF2": -0.82, "r²SCAN+rVV10": -0.94, "optB88-vdW": -0.78, "RPBE": -0.12, "range": "0.82 eV, 123% of their mean size (0.16 eV without RPBE)", "signs": "agree"}, "mean_of_all_copies_eV": {"rev-vdW-DF2": -0.98, "r²SCAN+rVV10": -1.14, "optB88-vdW": -0.93, "RPBE": -0.3}, "in_rev-vdW-DF2": {"copies_by_their_bonds": {"C to 1 Rh (×2)": 4}, "bonds_to_the_slab_Å": {"C–Rh": "2.23"}, "to_the_nearest_other_copy_Å": "3.77", "mean_bader_charge_e": -0.19, "work_function_eV": 3.63, "largest_move_of_a_slab_atom_Å": 0.25, "structure_Å": "C -2.75 8.01 2.17; C -2.41 6.64 2.17; C 4.49 1.75 2.17; C 4.14 3.12 2.17; C 2.76 6.64 2.17; C 2.42 8.01 2.17; C 9.68 1.75 2.17; C 9.33 3.12 2.17"}}, {"copies": 5, "per_nm²": 4.9, "each_further_copy_eV": {"rev-vdW-DF2": -0.46, "r²SCAN+rVV10": -0.67, "optB88-vdW": -0.33, "RPBE": 0.89, "range": "1.56 eV, 266% of their mean size (0.34 eV without RPBE)", "signs": "differ, but only by RPBE's"}, "mean_of_all_copies_eV": {"rev-vdW-DF2": -0.88, "r²SCAN+rVV10": -1.04, "optB88-vdW": -0.81, "RPBE": -0.06}, "in_rev-vdW-DF2": {"copies_by_their_bonds": {"C to 1 Rh (×2)": 5}, "bonds_to_the_slab_Å": {"C–Rh": "2.19 to 2.23"}, "to_the_nearest_other_copy_Å": "3.22 to 3.46", "mean_bader_charge_e": -0.26, "work_function_eV": 3.73, "largest_move_of_a_slab_atom_Å": 0.24, "structure_Å": "C 2.28 7.76 2.17; C 3.54 7.12 2.07; C 5.26 2.27 2.04; C 4.00 2.89 2.15; C -1.82 9.93 2.04; C -0.56 9.30 2.14; C 8.94 1.89 1.98; C 8.31 0.56 1.98; C -0.09 5.08 2.07; C 1.18 4.44 2.17"}}, {"copies": 6, "per_nm²": 5.9, "each_further_copy_eV": {"rev-vdW-DF2": -0.63, "r²SCAN+rVV10": -0.76, "optB88-vdW": -0.57, "RPBE": 0.42, "range": "1.18 eV, 198% of their mean size (0.19 eV without RPBE)", "signs": "differ, but only by RPBE's"}, "mean_of_all_copies_eV": {"rev-vdW-DF2": -0.84, "r²SCAN+rVV10": -1.0, "optB88-vdW": -0.77, "RPBE": 0.02}, "in_rev-vdW-DF2": {"copies_by_their_bonds": {"C to 1 Rh (×2)": 6}, "bonds_to_the_slab_Å": {"C–Rh": "2.19 to 2.21"}, "to_the_nearest_other_copy_Å": "3.24 to 3.49", "mean_bader_charge_e": -0.27, "work_function_eV": 3.59, "largest_move_of_a_slab_atom_Å": 0.23, "structure_Å": "C 2.29 7.77 2.16; C 3.52 7.09 2.04; C 5.25 2.21 2.04; C 4.01 2.89 2.16; C -1.80 10.00 2.04; C -0.56 9.32 2.16; C 7.22 6.77 1.98; C 6.59 5.43 1.98; C 8.94 1.89 1.98; C 8.32 0.55 1.98; C -0.07 5.12 2.04; C 1.16 4.44 2.16"}}, {"copies": 7, "per_nm²": 6.9, "each_further_copy_eV": {"rev-vdW-DF2": 1.94, "r²SCAN+rVV10": 1.59, "optB88-vdW": 2.14, "RPBE": 3.37, "range": "1.78 eV, 79% of their mean size (0.55 eV without RPBE)", "signs": "agree"}, "mean_of_all_copies_eV": {"rev-vdW-DF2": -0.44, "r²SCAN+rVV10": -0.63, "optB88-vdW": -0.36, "RPBE": 0.5}, "in_rev-vdW-DF2": {"copies_by_their_bonds": {"C to 1 Rh (×2)": 7}, "bonds_to_the_slab_Å": {"C–Rh": "2.17 to 2.21"}, "to_the_nearest_other_copy_Å": "2.97 to 3.23", "mean_bader_charge_e": -0.31, "work_function_eV": 3.41, "largest_move_of_a_slab_atom_Å": 0.26, "structure_Å": "C 2.92 7.09 2.10; C 1.81 7.94 1.86; C 9.59 2.37 2.14; C 8.44 3.13 1.83; C 5.02 1.79 2.08; C 4.32 3.00 2.21; C 2.59 -0.57 2.21; C 1.89 0.64 2.08; C 7.45 6.59 1.95; C 6.35 5.60 1.95; C 5.37 9.07 1.83; C 4.22 9.83 2.15; C 0.53 5.11 2.10; C 1.65 4.26 1.86"}}, {"copies": 8, "per_nm²": 7.9, "each_further_copy_eV": {"rev-vdW-DF2": 2.12, "r²SCAN+rVV10": 1.72, "optB88-vdW": 2.33, "RPBE": 3.63, "range": "1.91 eV, 78% of their mean size (0.61 eV without RPBE)", "signs": "agree"}, "mean_of_all_copies_eV": {"rev-vdW-DF2": -0.12, "r²SCAN+rVV10": -0.33, "optB88-vdW": -0.02, "RPBE": 0.89}, "in_rev-vdW-DF2": {"copies_by_their_bonds": {"C to 1 Rh (×2)": 8}, "bonds_to_the_slab_Å": {"C–Rh": "2.17 to 2.19"}, "to_the_nearest_other_copy_Å": "2.86", "mean_bader_charge_e": -0.34, "work_function_eV": 3.1, "largest_move_of_a_slab_atom_Å": 0.19, "structure_Å": "C 9.71 2.28 2.12; C 8.59 3.08 1.84; C 2.81 7.17 2.12; C 1.68 7.96 1.84; C -1.68 6.68 1.84; C -2.81 7.48 2.12; C 5.22 1.80 1.84; C 4.09 2.60 2.12; C 6.26 4.73 2.12; C 5.14 5.52 1.84; C 2.81 -0.16 2.12; C 1.68 0.64 1.84; C 5.22 9.12 1.84; C 4.09 9.92 2.12; C 0.64 5.04 2.12; C 1.77 4.24 1.84"}}], "denser_layers": "With 9 copies PET-MAD's relaxations left no such layer: a copy rose out of contact with the slab (31 starts); two copies came within bonding distance (1 start). DFT didn't try that count. Beyond 6 in the cell further copies are unbound against C2H4(g) in every method, so those rows are forced packings. A real layer may saturate well before that.", "whether_the_methods_agree_on_further_copies": {"margin_eV": 0.05, "on_each_member's_sign": {"agree": 6, "disagree": 2}, "on_each_pair's_order": {"agree": 27, "disagree": 0, "too_close_to_tell": 1}}, "run_times": ["a search for a fragment's layers with the learned potential PET-MAD (124 atoms): 2,498 s on 16 vCPUs (AMD EPYC).", "anneals by molecular dynamics, and relaxations with a learned potential, and not DFT, 8 runs (70 to 112 atoms): 100 to 114 s each on one shared H100.", "relaxations with a learned potential, and not DFT, 8 runs (70 to 112 atoms): 1 to 2 s each on one shared H100.", "rev-vdW-DF2 relaxation of a slab in our DFT code, 30 runs (64 to 112 atoms): 21 to 197 s each on 16 vCPUs (AMD EPYC).", "rev-vdW-DF2 single point on a slab in our DFT code, with a search for lower electronic states, 10 runs (64 to 112 atoms): 12 to 302 s each on 16 vCPUs (AMD EPYC).", "r²SCAN+rVV10 single point on a slab in our DFT code, with a search for lower electronic states, 9 runs (64 to 112 atoms): 55 to 388 s each on 16 vCPUs (AMD EPYC).", "optB88-vdW single point on a slab in our DFT code, with a search for lower electronic states, 9 runs (64 to 112 atoms): 19 to 52 s each on 16 vCPUs (AMD EPYC, Intel Xeon).", "RPBE single point on a slab in our DFT code, with a search for lower electronic states, 9 runs (64 to 112 atoms): 16 to 40 s each on 16 vCPUs (AMD EPYC)."]}